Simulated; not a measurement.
{"formula": "PuVO3", "space_group": "P2_1/c", "property": "magnetic ground state among collinear orders", "method": {"name": "r²SCAN+U (U = 1 eV on Pu and 1 eV on V)", "program": "dft", "known_error": "On oxides and halides with a U in our tests, it told rightly whether a magnet has a net moment or is an antiferromagnet in 158 of 184, missed measured ordered moments by 0.3 μB on average, and gave an order to 10 of 11 that really have none."}, "notes": ["The moments are spins alone, and a site's is that within a sphere whose radius is about 0.4 of its atom's shortest bond.", "A label such as V2 counts that element's sites, in the structure's order.", "The values with spin–orbit coupling rest on a further run, with no atom moved and the spins started along c. All the others leave it out. A small change in an actinide's spin doesn't show that the coupling matters little.", "The moments on plutonium are the spins alone, without the orbital moment, which opposes the spin and is usually as large or larger. The real moments on plutonium, and their order, may be quite different, or they may vanish. With five 5f electrons plutonium's real moment is about 1 μB at most, and with six it is zero, so a larger spin here doesn't mean a larger real moment.", "In our tests on oxides, the gap in r²SCAN with a U missed measured ones by 0.5 eV on average, and was about as often too wide as too narrow.", "With spin–orbit coupling a gap in r²SCAN+U is usually too narrow, so it needn't be nearer the real one than the gap without.", "With a U, an order of the d orbitals can distort a crystal far more than it really does."], "caution": "Some of these results are doubtful; see the notes after them.", "values": {"magnetic_order": "antiferromagnetic", "kind_of_order_is_decided_in_this_method": true, "net_moment_μB_per_formula_unit": 0.0, "site_moments_μB": {"Pu": [4.41, -4.41], "V2": [1.47, -1.47], "V1": [1.48, -1.48]}, "with_spin_orbit": {"sizes_of_spin_moments_μB": {"Pu": 4.24, "V": 1.48}}, "without_it_on_the_same_k_points": {"sizes_of_spin_moments_μB": {"Pu": 4.41, "V": 1.47}}, "list_of_orders": [{"order": "the ground state's order (spins opposed in all of the Pu–V1 pairs at 3.22 Å, all of the Pu–V2 pairs at 3.23 Å, half at 3.36 Å, half of the V2–V2 pairs at 3.93 Å, half of the V1–V1 pairs at 3.93 Å and half of the Pu–Pu pairs at 5.30 Å)", "energy_meV_per_magnetic_atom": -16.5}, {"order": "Pu opposed to V (spins opposed in all of the Pu–V1 pairs at 3.22 Å, all of the Pu–V2 pairs at 3.23 Å, all at 3.36 Å, none of the V2–V2 pairs at 3.93 Å, none of the V1–V1 pairs at 3.93 Å and none of the Pu–Pu pairs at 5.30 Å)", "energy_meV_per_magnetic_atom": -10.7}, {"order": "spins opposed in all of the Pu–V1 pairs at 3.22 Å, all of the Pu–V2 pairs at 3.23 Å, none at 3.36 Å, all of the V2–V2 pairs at 3.93 Å, all of the V1–V1 pairs at 3.93 Å and all of the Pu–Pu pairs at 5.30 Å", "energy_meV_per_magnetic_atom": -9.9}, {"order": "spins opposed in all of the Pu–V1 pairs at 3.22 Å, none of the Pu–V2 pairs at 3.23 Å, all at 3.36 Å, all of the V2–V2 pairs at 3.93 Å, all of the V1–V1 pairs at 3.93 Å and all of the Pu–Pu pairs at 5.30 Å", "energy_meV_per_magnetic_atom": -2.7}, {"order": "parallel spins", "energy_meV_per_magnetic_atom": 0}]}, "structure": {"cell": {"a": 7.651, "b": 5.515, "c": 5.605, "beta": 90.2}, "sites": [["Pu", "4e", 0.2502, 0.0053, 0.4567], ["V", "2a", 0, 0, 0], ["V", "2b", 0.5, 0, 0], ["O", "4e", 0.0394, 0.2005, 0.6919], ["O", "4e", 0.2503, 0.578, 0.5181], ["O", "4e", 0.4608, 0.1916, 0.7019]], "relaxed_in": "r²SCAN+U (U = 1 eV on Pu and 1 eV on V)", "starting_structure": "a calculated one from the Materials Project"}, "ground_state": {"method": "r²SCAN+U", "program": "dft", "energy_above_hull_meV_per_atom": 0}, "notes_on_the_results": {"notes": ["By their coarse meshes of k-points, the list's energies can be several meV off.", "The crystal's structure is within 0.1 Å of space group Pnma.", "The crystal's relaxation began in space group Pnma with 20 atoms in the primitive cell, and didn't keep that symmetry.", "Spins are opposed in all of the Pu–V1 pairs at 3.19 Å and in all of the Pu–V2 pairs at 3.20 Å. The pairs that O bridges at over 140° are V–O–V at 3.83 Å (154°), all parallel; V–O–V at 3.93 Å (150 to 151°), half opposed; and Pu–O–Pu at 5.25 Å (158 to 159°), half opposed.", "This is the lowest state found from 50 collinear starts. The list's distances and energies, per Pu or V atom, are from rougher runs with fewer k-points, on the structure relaxed from parallel spins. With the two compared states relaxed and with the full k-points, this state lies 19.8 meV per Pu or V atom below parallel spins. The list leaves out further states, from −9.6 up.", "The electrons with a U may settle in several states, and this is the lowest that a search found in this cell. The orbitals with a U have less symmetry than the starting structure, and the atoms were free to follow.", "The ground state's band edges weren't searched for again with spin–orbit coupling, so its gap with that may be too wide."]}}